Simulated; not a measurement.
{"series": "Hf0.5Zr0.5O2 with 2 X on cation sites, 2 Gd on cation sites and 2 anion vacancies, in a cell of 32 formula units, stress-free", "what_changes": "the element X", "about": "These values are gathered from the members' own records, and the series may have further members that aren't given here. A pair of members is compared in the methods that have both. The methods disagree on it if two put it in opposite orders, each by more than any stated margin, and it's otherwise too close to tell if one is within that margin. Signs are counted likewise. A percentage is null where the mean size is within the margin. Agreement between methods doesn't show that they're right.", "quantities": [{"quantity": "the monoclinic (P2₁/c) phase's energy over the polar phase's, in meV per formula unit", "methods_and_checks": ["DFT, from structures that the learned potential PET-MAD proposed. Each semilocal functional has its own relaxations, and any other method is a single point on those of r²SCAN+rVV10. The nearest checks against measurements follow, for r²SCAN+rVV10. The tetragonal phase's energy over the monoclinic's at 0 K, against the heats of that change in hot HfO2 and ZrO2: 28% too high on 2 values (mark 30%); the change is 98% off. This missed our marks. Whether the dopants with which one lab found a high remanent polarisation (Y, La, Sr, Ba, Nd, Sm and Er) favour polar over monoclinic HfO2, at 6.25%, more than those with a low one (Al, Ga, In, Mg, Co and Ni): 42 of 42 pairs go the right way. This met our marks. The order within either group wasn't tested. Which way HfO2's phases move with more Y, Sr, Ba, Mg or Ce, against experiment: 5 of 6 go the right way. This met our marks. The wrong one is Mg's."], "members": [{"member": "La", "r²SCAN": -17.5, "PBEsol": -16.5, "LDA": -5.0, "HSE06": -23.6}, {"member": "Al", "note": "Its own record lists a doubt. Of two searches for the stress-free monoclinic phase, before any neutral vacancy was added, the less distorted cell was kept, which lay 11% of the way to another phase or variant. The other, at 28%, was 6 meV per formula unit lower in r²SCAN+rVV10.", "r²SCAN": -36.9, "PBEsol": -38.9, "LDA": -25.4, "HSE06": -50.3}, {"member": "Y", "r²SCAN": -28.9, "PBEsol": -28.7, "LDA": -15.1, "HSE06": -39.3}]}, {"quantity": "the tetragonal (P4₂/nmc) phase's energy over the polar phase's, in meV per formula unit", "methods_and_checks": ["DFT, from structures that the learned potential PET-MAD proposed. Each semilocal functional has its own relaxations, and any other method is a single point on those of r²SCAN+rVV10. The nearest checks against measurements follow, for r²SCAN+rVV10. The tetragonal phase's energy over the monoclinic's at 0 K, against the heats of that change in hot HfO2 and ZrO2: 28% too high on 2 values (mark 30%); the change is 98% off. This missed our marks. Whether the dopants with which one lab found a high remanent polarisation (Y, La, Sr, Ba, Nd, Sm and Er) favour polar over monoclinic HfO2, at 6.25%, more than those with a low one (Al, Ga, In, Mg, Co and Ni): 42 of 42 pairs go the right way. This met our marks. The order within either group wasn't tested. Which way HfO2's phases move with more Y, Sr, Ba, Mg or Ce, against experiment: 5 of 6 go the right way. This met our marks. The wrong one is Mg's."], "members": [{"member": "La", "note": "A cell that was begun as the Pbcn phase ended nearest to the tetragonal one, 7.1 meV per formula unit lower in r²SCAN+rVV10, and isn't counted. Its own record lists a doubt. Of the Hf and Zr that could have eight bonds in the tetragonal cell, fewer keep them in r²SCAN (43%) than in r²SCAN+rVV10 (76%). So that cell has distorted there, and part of the difference between the functionals is one of structure.", "LDA": -34.1, "HSE06": -13.7}, {"member": "Al", "note": "Its own record lists a doubt. The cell that is listed as tetragonal is so only on average. It has distorted with the cell's own period, and only 43% of the Hf and Zr that could have eight bonds keep them. An undistorted tetragonal phase would lie higher.", "r²SCAN": -55.2, "PBEsol": -52.8, "LDA": -60.3, "HSE06": -59.9}, {"member": "Y", "note": "In r²SCAN+rVV10 the tetragonal cell is nearer to the cubic phase than to the tetragonal one. Its own record lists a doubt. The cell that is listed as tetragonal is so only on average. It has distorted with the cell's own period, and only 62% of the Hf and Zr that could have eight bonds keep them. An undistorted tetragonal phase would lie higher.", "r²SCAN": -19.4, "PBEsol": -25.3, "LDA": -41.6, "HSE06": -20.5}]}, {"quantity": "the polar phase's gap, in eV", "methods_and_checks": ["DFT, from structures that the learned potential PET-MAD proposed. Each semilocal functional has its own relaxations, and any other method is a single point on those of r²SCAN+rVV10. The gap counts a defect's level. The nearest checks against measurements follow. The HSE06 gap, against a film of Hf0.5Zr0.5O2: 6% too high on 1 value (mark 10%). This met our marks."], "members": [{"member": "La", "r²SCAN+rVV10": 4.19, "r²SCAN": 4.23, "PBEsol": 3.75, "LDA": 3.73, "HSE06": 5.32}, {"member": "Al", "r²SCAN+rVV10": 4.04, "r²SCAN": 4.09, "PBEsol": 3.55, "LDA": 3.53, "HSE06": 5.14}, {"member": "Y", "r²SCAN+rVV10": 4.12, "r²SCAN": 4.16, "PBEsol": 3.7, "LDA": 3.69, "HSE06": 5.25}], "agreement": {"margin": 0.03, "all methods": {"on_each_member's_sign": {"agree": 3, "disagree": 0}, "on_each_pair's_order": {"agree": 3, "disagree": 0}}, "r²SCAN against r²SCAN+rVV10": {"on_each_member's_sign": {"agree": 3, "disagree": 0}, "on_each_pair's_order": {"agree": 3, "disagree": 0}, "mean_difference": 0.0433, "mean_absolute_difference_as_percent_of_the_mean_size": 1.1, "mean_absolute_difference_in_changes_between_members_as_percent_of_their_mean_size": 6.7}, "PBEsol against r²SCAN+rVV10": {"on_each_member's_sign": {"agree": 3, "disagree": 0}, "on_each_pair's_order": {"agree": 3, "disagree": 0}, "mean_difference": -0.45, "mean_absolute_difference_as_percent_of_the_mean_size": 10.9, "mean_absolute_difference_in_changes_between_members_as_percent_of_their_mean_size": 46.7}, "LDA against r²SCAN+rVV10": {"on_each_member's_sign": {"agree": 3, "disagree": 0}, "on_each_pair's_order": {"agree": 3, "disagree": 0}, "mean_difference": -0.467, "mean_absolute_difference_as_percent_of_the_mean_size": 11.3, "mean_absolute_difference_in_changes_between_members_as_percent_of_their_mean_size": 53.3}, "HSE06 against r²SCAN+rVV10": {"on_each_member's_sign": {"agree": 3, "disagree": 0}, "on_each_pair's_order": {"agree": 3, "disagree": 0}, "mean_difference": 1.12, "mean_absolute_difference_in_changes_between_members_as_percent_of_their_mean_size": 20.0}}}, {"quantity": "the barrier to uniform reversal across the cation planes, in meV per formula unit", "methods_and_checks": ["DFT, from structures that the learned potential PET-MAD proposed. Each semilocal functional has its own relaxations, and any other method is a single point on those of r²SCAN+rVV10. A barrier is its top over the starting state, so it leaves out the larger climb from any lower structure on the way. Barriers have no measured values. The nearest checks against measurements follow, for r²SCAN+rVV10. The steepest slope of a uniform reversal's energy against its polarisation, on the route where it's least, against the coercive fields along c of (111) HfO2 films with Ce, Y or Zr: 7.7 times as large on 5 values (mark 50%). This missed our marks. Films switch by nuclei and moving walls."], "members": [{"member": "La", "note": "Its own record lists a doubt. In LDA, the reversed state of the route across the cation planes relaxed to a structure nearer to the tetragonal phase.", "r²SCAN+rVV10": 158.1, "r²SCAN": 166.4, "PBEsol": 157.3, "HSE06": 183.5}, {"member": "Al", "r²SCAN+rVV10": 148.7, "r²SCAN": 161.6, "PBEsol": 147.1, "LDA": 141.0, "HSE06": 179.1}, {"member": "Y", "note": "Its own record lists a doubt. In LDA, the reversed state of the route across the cation planes relaxed to a structure nearer to the tetragonal phase.", "r²SCAN+rVV10": 166.8, "r²SCAN": 175.0, "PBEsol": 163.9, "HSE06": 191.9}], "agreement": {"margin": 2.0, "all methods": {"on_each_member's_sign": {"agree": 3, "disagree": 0}, "on_each_pair's_order": {"agree": 3, "disagree": 0}}, "r²SCAN against r²SCAN+rVV10": {"on_each_member's_sign": {"agree": 3, "disagree": 0}, "on_each_pair's_order": {"agree": 3, "disagree": 0}, "mean_difference": 9.8, "mean_absolute_difference_as_percent_of_the_mean_size": 6.2, "mean_absolute_difference_in_changes_between_members_as_percent_of_their_mean_size": 26.0}, "PBEsol against r²SCAN+rVV10": {"on_each_member's_sign": {"agree": 3, "disagree": 0}, "on_each_pair's_order": {"agree": 3, "disagree": 0}, "mean_difference": -1.77, "mean_absolute_difference_as_percent_of_the_mean_size": 1.1, "mean_absolute_difference_in_changes_between_members_as_percent_of_their_mean_size": 11.6}, "HSE06 against r²SCAN+rVV10": {"on_each_member's_sign": {"agree": 3, "disagree": 0}, "on_each_pair's_order": {"agree": 3, "disagree": 0}, "mean_difference": 27.0, "mean_absolute_difference_as_percent_of_the_mean_size": 17.1, "mean_absolute_difference_in_changes_between_members_as_percent_of_their_mean_size": 29.3}}}, {"quantity": "the barrier on the lowest free path found, in meV per formula unit", "methods_and_checks": ["DFT, from structures that the learned potential PET-MAD proposed. Each semilocal functional has its own relaxations, and any other method is a single point on those of r²SCAN+rVV10. A barrier is its top over the starting state, so it leaves out the larger climb from any lower structure on the way. On a free path the rows of atoms needn't reverse in step, so its barrier depends on the cell's size. The main method is r²SCAN+rVV10. The other methods have only the saddle that is highest in the main one. Barriers have no measured values. The nearest checks against measurements follow, for r²SCAN+rVV10. The steepest slope of a uniform reversal's energy against its polarisation, on the route where it's least, against the coercive fields along c of (111) HfO2 films with Ce, Y or Zr: 7.7 times as large on 5 values (mark 50%). This missed our marks. Films switch by nuclei and moving walls."], "members": [{"member": "La", "note": "Not every route had a reversed state to search towards.", "r²SCAN+rVV10": 81.8, "r²SCAN": 81.8, "PBEsol": 75.3, "LDA": 76.8, "HSE06": 82.4}, {"member": "Al", "note": "Not every route had a reversed state to search towards.", "r²SCAN+rVV10": 46.7, "r²SCAN": 50.8, "PBEsol": 45.2, "LDA": 41.7, "HSE06": 55.1}, {"member": "Y", "note": "Not every route had a reversed state to search towards.", "r²SCAN+rVV10": 63.6, "r²SCAN": 66.5, "PBEsol": 62.5, "LDA": 63.6, "HSE06": 71.4}], "agreement": {"margin": 2.0, "all methods": {"on_each_member's_sign": {"agree": 3, "disagree": 0}, "on_each_pair's_order": {"agree": 3, "disagree": 0}}, "r²SCAN against r²SCAN+rVV10": {"on_each_member's_sign": {"agree": 3, "disagree": 0}, "on_each_pair's_order": {"agree": 3, "disagree": 0}, "mean_difference": 2.33, "mean_absolute_difference_as_percent_of_the_mean_size": 3.6, "mean_absolute_difference_in_changes_between_members_as_percent_of_their_mean_size": 11.7}, "PBEsol against r²SCAN+rVV10": {"on_each_member's_sign": {"agree": 3, "disagree": 0}, "on_each_pair's_order": {"agree": 3, "disagree": 0}, "mean_difference": -3.03, "mean_absolute_difference_as_percent_of_the_mean_size": 4.7, "mean_absolute_difference_in_changes_between_members_as_percent_of_their_mean_size": 15.4}, "LDA against r²SCAN+rVV10": {"on_each_member's_sign": {"agree": 3, "disagree": 0}, "on_each_pair's_order": {"agree": 3, "disagree": 0}, "mean_difference": -3.33, "mean_absolute_difference_as_percent_of_the_mean_size": 5.2, "mean_absolute_difference_in_changes_between_members_as_percent_of_their_mean_size": 14.2}, "HSE06 against r²SCAN+rVV10": {"on_each_member's_sign": {"agree": 3, "disagree": 0}, "on_each_pair's_order": {"agree": 3, "disagree": 0}, "mean_difference": 5.6, "mean_absolute_difference_as_percent_of_the_mean_size": 8.7, "mean_absolute_difference_in_changes_between_members_as_percent_of_their_mean_size": 22.2}}}, {"quantity": "the polarisation that reverses across the cation planes, in μC/cm²", "methods_and_checks": ["DFT, from structures that the learned potential PET-MAD proposed. Each semilocal functional has its own relaxations, and any other method is a single point on those of r²SCAN+rVV10. The nearest checks against measurements follow, for r²SCAN+rVV10. The polarisation by the tetragonal route, against spontaneous ones inferred from Y-doped HfO2 films: 12% off on 3 values (mark 20%). This met our marks. That polarisation, against √3 times the remanent one of (111) HfO2 films with Ce, Y or Zr: 2.1 times as large on 5 values (mark 20%); the changes are 46% off; 2 of 2 go the right way. This missed our marks. A remanent value counts only the part of a film that is polar and switches."], "members": [{"member": "La", "note": "Its own record lists a doubt. In LDA, the reversed state of the route across the cation planes relaxed to a structure nearer to the tetragonal phase.", "r²SCAN+rVV10": 69.4, "r²SCAN": 70.0, "PBEsol": 70.0}, {"member": "Al", "r²SCAN+rVV10": 78.1, "r²SCAN": 79.0, "PBEsol": 76.7, "LDA": 77.2}, {"member": "Y", "note": "Its own record lists a doubt. In LDA, the reversed state of the route across the cation planes relaxed to a structure nearer to the tetragonal phase.", "r²SCAN+rVV10": 69.9, "r²SCAN": 70.4, "PBEsol": 70.1}], "agreement": {"margin": 0.3, "all methods": {"on_each_member's_sign": {"agree": 3, "disagree": 0}, "on_each_pair's_order": {"agree": 2, "disagree": 0, "too_close_to_tell": 1}}, "r²SCAN against r²SCAN+rVV10": {"on_each_member's_sign": {"agree": 3, "disagree": 0}, "on_each_pair's_order": {"agree": 3, "disagree": 0}, "mean_difference": 0.667, "mean_absolute_difference_as_percent_of_the_mean_size": 0.9, "mean_absolute_difference_in_changes_between_members_as_percent_of_their_mean_size": 4.6}, "PBEsol against r²SCAN+rVV10": {"on_each_member's_sign": {"agree": 3, "disagree": 0}, "on_each_pair's_order": {"agree": 2, "disagree": 0, "too_close_to_tell": 1}, "mean_difference": -0.2, "mean_absolute_difference_as_percent_of_the_mean_size": 1.0, "mean_absolute_difference_in_changes_between_members_as_percent_of_their_mean_size": 23.0}}}]}